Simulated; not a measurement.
{"material": "P4₂/mnm TiO₂(101) on Fm-3m Ir(111)", "what": "A dielectric film's permittivity, and the inverse capacitance of its ideal interface, calculated in r²SCAN+rVV10", "check_against_measurements": "The interface capacitance from this method failed its check against measurements, so it is only an ideal, abrupt interface's and shouldn't be taken for a real device's. On six measured capacitors it did worse than guessing, being about 60 m²/F too low for two of amorphous Al₂O₃, for which sapphire stood in, and from 7 too low to 9 too high for the others. The permittivities were far better than guessing, but also missed the bars that were set beforehand: the static one through a few crystals with soft modes, and the electronic one narrowly.", "cell": {"method": "Both lattices are from r²SCAN+rVV10 in VASP, and the electrode is strained to fit the film. This is the pair's smallest fit, whose faces needn't be those that would grow. The learned potential PET-MAD, with D3's dispersion, relaxed 32 placings and chose the endings and how the two lie. r²SCAN+rVV10 in our DFT code then relaxed the stack to 0.01 eV/Å, within any symmetry that it nearly had, and with the electrode's last 3 Å held where that potential left it. The DFT runs have no spin. It wasn't searched for unstable modes, and nothing tests whether the two would react.", "film": {"bulk_lattice_lengths_A": [4.587, 4.587, 2.957], "atoms": 54, "thickness_between_outer_atoms_A": 21.2, "plane_at_the_interface_before_relaxing": "2 O"}, "electrode": {"bulk_lattice_lengths_A": [3.833, 3.833, 3.833], "atoms": 20, "thickness_between_outer_atoms_A": 8.8, "plane_at_the_interface_before_relaxing": "4 Ir", "strain_in_the_plane": "+0.7% and −2.3%"}, "shortest_distance_across": "2.02 Å, from the electrode's Ir to the film's O"}, "definitions": "The permittivity is along the film's normal. For a film of thickness t, 1/C per area is t/(ε ε₀) plus this one interface's inverse capacitance, and a capacitor's other interface adds its own. t counts from where the film would begin if all its atoms had the density of its middle, and each Å by which that plane is moved into the film adds 11.29/ε m²/F. A negative value only means that the film acts thinner than t. The added oxide thickness is the same quantity in Å of SiO₂. The electrode's imperfect screening is included. A small part of that, the Fermi level's rise within its bands, was worked out from its levels outside the program. Here t counts from 1.41 Å above the electrode's highest atom. Our DFT code's own output counts t from the input's dielectric_boundary, midway between the two sides, and lacks that small part, so it prints another value.", "with_relaxed_ions": {"method": "r²SCAN+rVV10, on 6×5 k-points with 0.15 eV of Gaussian smearing. A charged sheet over the film draws in 3×10¹² electrons per cm², and the values come from a straight line through the potential's change in the film. The ions relax in its field, at 0 K, with the film free along its normal and in shear but clamped in its plane. Constant forces cancel those that the first relaxation left.", "program": "Our DFT code (PAW, 500 eV)", "known_error": "The permittivity was a median of 4% from measurements at room temperature, on 39 crystals, but four of the five measured above 30 came out 18 to 110% too high. The inverse capacitance failed its check, and in trials on about 40 stacks a thicker film, a tighter relaxation or an electrode's finer k-mesh moved it by up to 0.8 m²/F, but for one that then fell into another structure. Along one direction, this crystal's permittivity was 110% too high in a stack and 230% in the bulk.", "warnings": ["Some of these results are doubtful; see the notes after them."], "why_null": "The film is too thin or uneven for one permittivity, which varies by 20% in its middle.", "errors_from_the_lines_bend_and_any_leak_alone": {"permittivity": 50.0, "inverse_capacitance_m2_per_F": 0.1}, "static_permittivity": null, "inverse_interface_capacitance_m2_per_F": -0.2, "added_oxide_thickness_A": -0.1, "notes_on_the_results": {"warnings": ["The gate stack's results may be inaccurate because the permittivity varies by 19.7% near the middle of the film. Use a thicker film of one material.", "So high a permittivity rests on a soft mode, and is very sensitive to the lattice and the temperature."]}}, "with_frozen_ions": {"method": "r²SCAN+rVV10, on 6×5 k-points with 0.15 eV of Gaussian smearing. A charged sheet over the film draws in 3×10¹² electrons per cm², and the values come from a straight line through the potential's change in the film. The ions are frozen.", "program": "Our DFT code (PAW, 500 eV)", "known_error": "The permittivity was 5% too high on average, against 36 measured crystals. This inverse capacitance wasn't compared with measurements. A k-mesh twice as fine moved it by up to 0.3 m²/F on ten electrodes. VASP repeated it within 0.5 on five of the six stacks that had a value in both codes.", "errors_from_the_lines_bend_and_any_leak_alone": {"permittivity": 0.05, "inverse_capacitance_m2_per_F": 0.1}, "electronic_permittivity": 7.42, "inverse_interface_capacitance_m2_per_F": -1.0, "added_oxide_thickness_A": -0.3}, "bulk_crystal": {"method": "The dielectric response of the film's bulk crystal in r²SCAN+rVV10, along the film's normal, at 0 K and in a fixed cell", "program": "our DFT code", "known_error": "Against measurements, the electronic value was 5% too high on average (41 crystals). The static one was a median of 5% off (43), but up to 60% too high where a mode is soft, and over three times too high in rutile.", "warnings": ["Some of these results are doubtful; see the notes after them."], "pressure_at_this_lattice_GPa": -1.0, "static_permittivity": 476.0, "electronic_permittivity": 7.46, "notes_on_the_results": {"warnings": ["The static dielectric tensor may be off by 0.2% because a polar mode is soft. Rerun with .accuracy('high') and without any SCF tolerance, then compare the two tensors."]}}, "structure": {"about": "As relaxed above. The first 54 atoms are the film's.", "cell_in_the_plane_A": [[4.587, 0.0], [0.0, 5.458]], "symbols": "O O Ti Ti O O O O Ti Ti O O O O Ti Ti O O O O Ti Ti O O O O Ti Ti O O O O Ti Ti O O O O Ti Ti O O O O Ti Ti O O O O Ti Ti O O Ir Ir Ir Ir Ir Ir Ir Ir Ir Ir Ir Ir Ir Ir Ir Ir Ir Ir Ir Ir", "positions_A": "1.30 0.57 38.01; 0.97 3.30 38.01; 0.21 1.87 37.22; 2.05 4.60 37.22; 3.19 2.93 36.57; 3.67 0.20 36.57; 1.36 4.46 35.54; 0.90 1.73 35.54; 4.45 0.13 34.87; 2.40 2.85 34.87; 3.18 1.33 34.06; 3.68 4.06 34.06; 1.39 2.86 33.10; 0.87 0.13 33.10; 0.05 4.07 32.32; 2.22 1.34 32.31; 3.18 5.20 31.58; 3.68 2.47 31.58; 1.38 1.25 30.61; 0.89 3.98 30.61; -0.05 2.43 29.87; 2.32 5.14 29.87; 3.18 3.60 29.10; 3.68 0.87 29.10; 1.39 5.11 28.13; 0.88 2.38 28.14; 0.01 0.84 27.39; 2.26 3.57 27.35; 3.18 2.00 26.62; 3.68 4.73 26.62; 1.39 3.51 25.65; 0.89 0.78 25.65; -0.03 4.71 24.90; 2.29 1.93 24.90; 3.18 0.40 24.15; 3.68 3.13 24.15; 1.39 1.91 23.17; 0.89 4.64 23.17; -0.01 3.08 22.46; 2.26 0.36 22.37; 3.18 4.26 21.66; 3.69 1.54 21.66; 1.40 0.31 20.69; 0.89 3.05 20.69; -0.02 1.54 19.94; 2.28 4.17 19.94; 3.19 2.66 19.18; 3.70 -0.07 19.20; 1.38 4.18 18.21; 0.92 1.46 18.22; 4.57 5.26 17.56; 2.22 2.54 17.37; 3.33 1.13 16.83; 3.57 3.86 16.83; 0.47 1.19 6.00; 3.52 1.19 8.18; 4.27 2.55 10.41; 0.43 1.18 12.63; 3.49 1.18 14.81; 0.47 3.91 6.00; 3.52 3.92 8.18; 4.27 5.28 10.39; 0.44 3.92 12.62; 3.50 3.91 14.81; 2.77 2.55 6.00; 1.23 2.55 8.18; 1.98 3.92 10.38; 2.72 2.55 12.62; 1.19 2.56 14.82; 2.77 5.28 6.00; 1.23 5.28 8.18; 1.98 1.19 10.38; 2.73 5.28 12.61; 1.18 5.28 14.79"}, "run_times": ["structure search with the learned potential PET-MAD and D3 (74 atoms): 126 s on 16 vCPUs (Intel Xeon).", "r²SCAN+rVV10 relaxation of the stack in our DFT code (74 atoms): 532 s on 16 vCPUs (AMD EPYC).", "r²SCAN+rVV10 gating of the stack with frozen ions in our DFT code (74 atoms): 416 s on 16 vCPUs (AMD EPYC).", "r²SCAN+rVV10 gating of the stack with relaxed ions in our DFT code (74 atoms): 1,699 s on 32 vCPUs (AMD EPYC).", "r²SCAN+rVV10 dielectric response of the bulk crystal in our DFT code (6 atoms): 30 s on 16 vCPUs (Intel Xeon)."]}